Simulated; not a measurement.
{"formula": "Ti2Pt2InBi", "space_group": "I-42d", "property": "spin–orbit splittings at the band edges", "method": {"name": "r²SCAN with spin–orbit coupling", "program": "dft", "known_error": "In our tests on 11 semiconductors with no atom heavier than tellurium, r²SCAN's split-off energies were typically 5% under the measured ones (in Carrier and Wei, arXiv:cond-mat/0403409), while its gaps are usually too narrow, and its spin splittings have had only one test against measurement (Sakano et al., arXiv:1205.3005)."}, "notes": ["The bands, and so the gap, were made self-consistent with spin–orbit coupling, with no atom moved.", "The remaining notes are on the crystal's structure and ground state.", "In an intermetallic compound, boride, carbide or silicide of a transition metal, the gap in r²SCAN can be too wide as well as too narrow."], "values": {"r²SCAN_gap_without_the_coupling_eV": 0.87, "r²SCAN_gap_with_the_coupling_eV": 0.78, "valence_top_at": "Γ", "conduction_bottom_at": "Γ", "valence_spin_splitting_meV": 0, "valence_spin_splitting_coefficient_α_eV_Å": "under 0.05", "conduction_spin_splitting_meV": 0, "conduction_spin_splitting_coefficient_α_eV_Å": "under 0.05"}, "structure": {"cell": {"a": 6.258, "c": 12.563}, "sites": [["Ti", "8c", 0, 0, 0.2436], ["Pt", "8d", 0.2442, 0.25, 0.125], ["In", "4a", 0, 0, 0], ["Bi", "4b", 0, 0, 0.5]], "relaxed_in": "r²SCAN", "starting_structure": "a calculated one from the Open Quantum Materials Database"}, "ground_state": {"method": "r²SCAN", "program": "dft", "energy_above_hull_meV_per_atom": 0, "magnetic_order": "none"}, "notes_on_the_results": {"notes": ["Without the coupling, the valence edge at Γ has three levels within 16 meV. With it, the second pair of levels there lies 7.2 meV lower than the first, and the third 373 meV lower. The closest fit to one threefold level has a split-off energy of 369 meV. That doesn't count as a value, since without the coupling another level lies 547 meV lower, and the coupling here may be strong enough to mingle the two.", "Without the coupling, the conduction edge isn't a threefold level that lies clear of the other bands, so it gets no split-off energy.", "Spins at the valence edge: the band's two branches lie within 1 meV of each other. Near Γ they have no splitting that is linear in k, or one with a coefficient under 0.05 eV Å. The fit gives about 0.008, which is too small to be resolved here.", "Spins at the conduction edge: the band's two branches lie within 1 meV of each other. Near Γ they have no splitting that is linear in k, or one with a coefficient under 0.05 eV Å. The fit gives about 0.037, which is too small to be resolved here."]}, "run_times": {"this_property": ["r²SCAN+SOC single point with band energies (12 atoms, 75 k-points, with a search for the band edges over many further k-points): 53 s on 16 vCPUs (AMD EPYC)."]}}